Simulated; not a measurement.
{"formula": "Y3FeAl3Sn2", "space_group": "P-62m", "property": "magnetic ordering temperature, exchange couplings and magnons", "method": {"name": "r²SCAN linear response, with a classical Monte Carlo", "program": "The DFT code and UppASD 6.0.2"}, "notes": ["The spins are turned slightly, with all the electrons free to relax, and the energy is mapped on E = −Σ J e·e over pairs of unit vectors, so a positive J favours parallel spins.", "The response is on a k-mesh of 294 points, with 192 empty bands and a smearing of 0.1 eV.", "The Curie–Weiss temperature is much rougher than an ordering temperature, and can have the wrong sign where couplings compete.", "A coupling's neighbours are the number of such pairs that an atom of its first site has, on average.", "The values leave out spin–orbit coupling.", "The remaining notes are on the crystal's structure and ground state.", "r²SCAN puts the magnetic metals Cr, Fe and Co too low in energy beside many of their compounds, so one that has been made can seem unstable, most of all where that element is among its competing phases.", "r²SCAN can give a metal moments that are too large, or that the real one lacks, and can choose the wrong order."], "caution": "Some of these results are doubtful; see the notes after them.", "structure": {"cell": {"a": 7.255, "c": 4.29}, "sites": [["Y", "3f", 0.3904, 0, 0], ["Fe", "1a", 0, 0, 0], ["Al", "3g", 0.7838, 0, 0.5], ["Sn", "2d", "1/3", "2/3", 0.5]], "relaxed_in": "r²SCAN", "starting_structure": "a calculated one from the Alexandria database"}, "values": {"neel_temperature_K": null, "mean_field_temperature_K": 832, "curie_weiss_temperature_K": -1030, "model_keeps_the_order": true, "magnon_bandwidth_meV": 197, "fastest_magnon_speed_km_per_s": 130, "slowest_magnon_speed_km_per_s": 12, "mean_spins_within_spheres_μB": {"Fe": 2.14}, "chief_couplings": [{"pair": "Fe–Fe", "distance_Å": 4.29, "neighbours": 2, "spins": "opposed", "J_meV": -114.4}, {"pair": "Fe–Fe", "distance_Å": 7.26, "neighbours": 6, "spins": "parallel", "J_meV": -1.7}, {"pair": "Fe–Fe", "distance_Å": 8.43, "neighbours": 12, "spins": "opposed", "J_meV": -1.1}, {"pair": "Fe–Fe", "distance_Å": 8.58, "neighbours": 2, "spins": "parallel", "J_meV": -8.8}]}, "ground_state": {"method": "r²SCAN", "program": "dft", "energy_above_hull_meV_per_atom": 64, "magnetic_order": "antiferromagnetic"}, "notes_on_the_results": {"notes": ["In this calculation it has a gap of only 0.08 eV. That is judged on a k-mesh, between whose points so narrow a gap may close.", "All of one atom's couplings add up to: Fe +215 meV. In such a sum each counts as positive where it favours this order. The model fades them out between 7 and 14 Å, and each sum is of the faded ones, though the chief couplings are given whole. In the model, parallel spins lie 241 meV per spin above this order, with the structure held.", "In the model this order is stable against every small turn, so no spiral, canting or other order lies lower.", "In a classical Monte Carlo (UppASD) it orders at 91 K, against 832 K in mean field. Its couplings of over a twentieth of the strongest join the spins only into chains. The Monte Carlo's figure then rests on what little holds the order together, and on the shape of the sample that was simulated, so it isn't given as a value. Whether and where the real crystal orders would also depend on quantum fluctuations and on the anisotropy, which is left out.", "The magnons are from linear spin-wave theory without anisotropy. The highest magnons lie above this calculation's gap of about 0.08 eV, though the theory assumes that they lie far below the electrons' own excitations. So their bandwidth may be far too high."]}, "run_times": {"this_property": ["r²SCAN single point (18 atoms, 4×4×4 k-mesh, spin-polarised, light settings): 41 s on 4 vCPUs (AMD EPYC).", "r²SCAN single point with exchange couplings (18 atoms, 294 k-points, spin-polarised): 13 min on 16 vCPUs (AMD EPYC).", "UppASD, classical Heisenberg Monte Carlo temperature scan with the model's ground state and spin waves (2 spins and 54 couplings per cell, supercells of some thousands of spins): 22 s on 16 vCPUs (AMD EPYC).", "Together these used 3.5 vCPU-hours."]}}